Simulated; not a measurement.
{"fragment": "Hf(HN(CH3)2)(N(CH3)2)N", "formula": "HfC4H13N3", "face": "HfN(100)", "about": "Part of a network of reactions for the thermal atomic layer deposition of HfN on itself. The slab was cut from the crystal at rev-vdW-DF2's lattice (a = 4.529 Å), and is 6.9 Å thick, with its lowest 50% of atoms held and Hf and N outermost. In rev-vdW-DF2 it had the lowest surface energy of 6 endings with the film's own formula, of 6 low-index faces that aren't polar, each in its smallest cell. In rev-vdW-DF2's tests of this slab with Cl, CO and an adatom, a finer k-mesh than the energies' moved an energy of adsorption by up to 0.02 eV (1.1%), a wider cell (where the site was the same) by 0.01 eV (0.6%), and more held layers by 0.07 eV (3.0%), where the percentages are of those energies' mean size. Its low work function can bring the program's warning of density in the vacuum, but 7.5 Å more vacuum moved the energies of NH₃, NH₂ and Br by at most 0.001 eV (0.1% of their binding). Vibrations are taken on a rigid slab, so by the reduced mass the stretch of a bond to one of its N, other than H's, can be a quarter or more too low.", "method": "Plane-wave PAW DFT. rev-vdW-DF2 made the structures and vibrations, from starts that learned potentials proposed, and r²SCAN+rVV10, optB88-vdW and RPBE are single points on those structures. optB88-vdW is close kin to rev-vdW-DF2, so their agreement shows little, and RPBE has no dispersion, so it binds large fragments too weakly. A star marks what is adsorbed. Each fragment is alone in its cell on a clean face, where a film that grows is crowded and rough. Energies are electronic, with no zero-point energy unless they say so. The slab is Hf40N40, with its lowest 40 atoms held, in a cell of 1.03 nm² by 27.5 Å, with a dipole correction. Its k-mesh is 2×2 shifted for structures and 3×3 for energies, which are extrapolated from a Gaussian smearing of 0.2 eV. Each energy had a search for lower electronic states. rev-vdW-DF2's also tested for a magnet, and the other methods have spin only where it found one. Free molecules and solids were relaxed in rev-vdW-DF2 too, in cells and meshes of their own, and each method has one cutoff for them and the slab. Atoms count as bonded within 1.22 times the sum of their covalent radii plus 0.1 Å, and hollows of different stacking aren't told apart. Wavenumbers are with the slab held still, so by the reduced mass the stretch of a bond to one of its atoms is too low, by up to about half where that atom is much the lighter.", "search": "The learned potential PET-MAD relaxed 112 starts, which were made by docking it at random sites. It then tried 96 changes to the lowest. Another learned potential relaxed 144 more starts. DFT relaxed 5 of the proposed structures.", "known_errors": ["Against 9 binding energies of H, O and small molecules on Ru, Rh and Ir, derived from measurements, the mean absolute error was 0.33 eV (29% of the mean size) in rev-vdW-DF2, 0.49 (43%) in r²SCAN+rVV10, 0.33 (29%) in optB88-vdW and 0.29 (25%) in RPBE. In rev-vdW-DF2, all of them were too strong. RPBE's error is mostly that of NH₃ and two alkanes, which it binds too weakly or not at all. In rev-vdW-DF2, 7 differences between them of over 0.2 eV (0.61 on average) were 25% off, and 100% had the right sign. So rev-vdW-DF2 missed our pass mark (0.2 eV and 25%, with differences under 50% off and 85% right in sign). Trends between faces are barely tested. No measured case had a halogen, a precursor or a large ligand, or was on Mo or a compound.", "In all 26 whole reactions that were checked against tabulated enthalpies (of metal halides, carbonyls and RuO₄), all four methods put the way from the gaseous precursor to the film too far uphill, by a mean 1.6 to 1.9 eV a molecule (47% to 57% of the mean size). Their spread doesn't show this error, and how it's shared among the steps is unknown.", "A random 75 early fragments were searched again, about three times as hard and from another seed. In rev-vdW-DF2 that found a state over 0.1 eV lower (3% of a mean formation energy) in 6 of them, by at most 0.8 eV. The larger ones among them had had about 50 to 65 starts on PET-MAD, where later ones have 112."], "first_starts_that_became_something_else_on_PET-MAD": {"Hf(N(CH3)2)N* + HN(CH3)2*": 1, "Hf(N(CH3)2)2(NH)*": 1}, "formation_energy_eV": {"reaction": "Hf(solid) + 4 CH4(g) + 3 NH3(g) → Hf(HN(CH3)2)(N(CH3)2)N* + 6 H2(g)", "rev-vdW-DF2": 0.83, "r²SCAN+rVV10": 0.82, "optB88-vdW": 0.35, "RPBE": 3.22, "range": "2.87 eV, 220% of their mean size (0.48 eV without RPBE)", "signs": "agree"}, "in_rev-vdW-DF2": {"bonded": "Hf to 4 Hf and 1 N; N to 1 Hf (×2)", "bonds_to_the_slab_Å": {"Hf1–N(s)": [2.2], "Hf1–Hf(s)": [3.02, 3.19, 3.28, 3.34], "N16–Hf(s)": [2.34], "N21–Hf(s)": [2.02]}, "own_bonds_Å": {"Hf1–N6": 2.34, "C2–N6": 1.48, "N6–C8": 1.48, "Hf1–N16": 2.22, "C12–N16": 1.47, "N16–C17": 1.47, "Hf1–N21": 1.88}, "bader_charge_e": -0.5, "bader_charges_e": {"Hf1": 1.69, "C2": 0.3, "N6": -1.06, "C8": 0.3, "C12": 0.3, "N16": -1.21, "C17": 0.3, "N21": -1.43}, "work_function_eV": {"clean": 2.87, "with_it": 2.17}, "d_band_centre_of_the_bonded_atoms_when_clean_eV": 1.44, "largest_move_of_a_slab_atom_Å": 0.33, "wavenumbers_cm-1": "41 54 58 74 91 98 125 139 165 168 180 214 224 229 234 257 271 280 313 382 418 476 576 738 872 901 948 1002 1028 1051 1066 1103 1108 1113 1191 1202 1216 1370 1383 1394 1402 1404 1413 1424 1432 1435 1445 1448 1452 1461 2773 2815 2853 2870 2908 2917 2944 2980 3000 3010 3022 3043 3142", "structure_Å": "Hf1 0.00 0.00 2.21; C2 -1.37 0.04 5.18; H3 -1.88 0.58 5.99; H4 -0.57 -0.59 5.62; H5 -2.07 -0.62 4.65; N6 -0.77 0.97 4.20; H7 -1.53 1.48 3.72; C8 0.13 1.96 4.83; H9 1.00 1.45 5.26; H10 0.47 2.67 4.07; H11 -0.39 2.51 5.64; C12 3.02 0.03 2.91; H13 2.97 -0.01 4.02; H14 2.87 1.07 2.58; H15 4.07 -0.26 2.64; N16 2.04 -0.87 2.30; C17 2.19 -2.21 2.90; H18 3.19 -2.63 2.68; H19 1.41 -2.88 2.51; H20 2.09 -2.17 4.00; N21 -0.96 -1.62 2.17; Hf(s) 1.00 2.23 -0.06; Hf(s) 2.07 -0.89 -0.04; Hf(s) -2.06 1.20 -0.04; Hf(s) -1.08 -1.95 0.18; N(s) 0.01 0.09 0.02"}, "run_times": ["a search for a fragment's poses with the learned potential PET-MAD (101 atoms): 604 s on 16 vCPUs (AMD EPYC).", "relaxations with a learned potential, and not DFT (101 atoms): 39 s on one shared H100.", "rev-vdW-DF2 relaxation of a slab, 6 runs (80 to 101 atoms): 41 to 3,426 s each on 16 vCPUs (AMD EPYC, Intel Xeon).", "rev-vdW-DF2 single point on a slab, with a search for lower electronic states, 3 runs (80 to 101 atoms): 36 to 951 s each on 16 vCPUs (AMD EPYC, Intel Xeon).", "r²SCAN+rVV10 single point on a slab, with a search for lower electronic states, 2 runs (80 to 101 atoms): 328 to 478 s each on 16 vCPUs (Intel Xeon).", "optB88-vdW single point on a slab, with a search for lower electronic states, 2 runs (80 to 101 atoms): 99 to 156 s each on 16 vCPUs (Intel Xeon).", "RPBE single point on a slab, with a search for lower electronic states, 2 runs (80 to 101 atoms): 116 to 461 s each on 16 vCPUs (Intel Xeon).", "rev-vdW-DF2 force constants of an adsorbate by finite differences in the DFT code, 4 runs (101 atoms): 847 to 2,410 s each on 16 vCPUs (Intel Xeon)."]}